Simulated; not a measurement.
{"formula": "YZrAu4", "space_group": "P4/mmm", "property": "relaxed structure and formation energy", "method": {"name": "r²SCAN", "program": "our DFT code", "known_error": "On alloys and other crystals with few anions or none in our tests, it missed measured formation enthalpies by 0.05 eV per atom and volumes by 1.5% on average. Its competing phases and elements may have used any of our builds. Put on one zero, their energies agreed within 0.13 meV per atom in nine of ten, but about one magnetic run in fifty ended in another state."}, "notes": ["A learned potential took the relaxation's first steps, and DFT finished it. No distortion of lower symmetry was looked for, except any that an order of spins or orbitals brings, so the crystal may be unstable against one.", "The values with spin–orbit coupling rest on a further run, with no atom moved. All the others leave it out. In our tests on six compounds, our DFT code and VASP differed by 0.01 eV per atom on average in the coupling's effect on the formation energy.", "The hull is built from a list of measured and predicted phases of these elements, in the same method. Most of those were relaxed by a learned potential and then loosely by DFT, which in a few left the potential's cell as it was.", "In our tests the cohesive energies of 22 transition metals missed by 0.4 eV per atom on average, and a compound carries its elements' errors in proportion.", "The states at the Fermi level are averaged over about 0.1 eV.", "A label such as Au1 counts that element's sites, in the structure's order.", "The formation energy is relative to hcp Y (ferromagnetic in r²SCAN, unlike the real metal; the moments lower that metal by about 40 meV per Y atom), ω-Zr (lower in r²SCAN than its usual form) and fcc Au.", "Our list of phases has no other structure of this formula, so none was compared."], "structure": {"cell": {"a": 3.642, "c": 8.92}, "sites": [["Y", "1a", 0, 0, 0], ["Zr", "1d", 0.5, 0.5, 0.5], ["Au", "2g", 0, 0, 0.3395], ["Au", "2h", 0.5, 0.5, 0.1741]], "relaxed_in": "r²SCAN", "before_relaxation": {"source": "a calculated one from the Open Quantum Materials Database", "space_group": "P4/mmm", "cell": {"a": 3.655, "c": 8.957}, "sites": [["Y", "1a", 0, 0, 0], ["Zr", "1d", 0.5, 0.5, 0.5], ["Au", "2g", 0, 0, 0.3391], ["Au", "2h", 0.5, 0.5, 0.1729]]}}, "values": {"formation_energy_eV_per_atom": -0.774, "energy_above_hull_meV_per_atom": 4, "cohesive_energy_eV_per_atom": 4.69, "band_gap_eV": 0.0, "states_at_fermi_level_per_eV_per_atom": 0.33, "unenhanced_sommerfeld_coefficient_mJ_per_K2_per_mol_of_atoms": 0.77, "density_g_per_cm3": 13.59, "volume_Å3_per_atom": 19.72, "magnetic_order": "none", "formation_energy_with_spin_orbit_eV_per_atom": -0.797, "band_gap_with_spin_orbit_eV": 0.0, "states_at_fermi_level_with_spin_orbit_per_eV_per_atom": 0.3, "dimensions_of_bonding": 3, "is_polar": false, "nearest_neighbours_Å": {"Au–Au": 2.86, "Zr–Au": 2.91, "Y–Au": 3.01}, "neighbours": {"Y": "10 Au (8 at 3.01 and 2 at 3.03 Å) and 4 Y at 3.64 Å", "Zr": "10 Au (2 at 2.91 and 8 at 2.95 Å) and 4 Zr at 3.64 Å", "Au1": "5 Au (1 at 2.86 and 4 at 2.97 Å), 4 Zr at 2.95 Å and 1 Y at 3.03 Å", "Au2": "1 Zr at 2.91 Å, 5 Au (4 at 2.97 and 1 at 3.11 Å) and 4 Y at 3.01 Å"}, "lowest_mixture_of_other_formulas": [{"formula": "YAu2", "space_group": "I4/mmm", "share_of_atoms": 0.5, "formation_energy_eV_per_atom": -0.919, "structure_is_from": "the Materials Project"}, {"formula": "ZrAu2", "space_group": "I4/mmm", "share_of_atoms": 0.5, "formation_energy_eV_per_atom": -0.637, "structure_is_from": "the Materials Project"}], "energy_above_that_mixture_meV_per_atom": 4}, "notes_on_the_results": {"notes": ["No lower state came from starting with parallel or opposed spins."]}, "run_times": {"relaxation_and_ground_state": ["The learned potential PET-MAD, first guess at the structure, which DFT may not use (6 atoms): 11 s on 4 vCPUs (Intel Xeon).", "Our DFT code, r²SCAN single point, 10 runs: from 7 s (6 atoms, 256 k-points, light settings) to 28 s (12 atoms, 128 k-points, spin-polarised, light settings) on 4 vCPUs (AMD EPYC), summing to 2.4 min.", "Our DFT code, r²SCAN relaxation (6 atoms, 294 k-points, 4 steps): 11 s on 4 vCPUs (AMD EPYC).", "Our DFT code, r²SCAN relaxation (6 atoms, 726 k-points, 3 steps): 8 s on 16 vCPUs (AMD EPYC).", "Our DFT code, r²SCAN single point with band energies (6 atoms, 384 k-points, bands at 178 k-points): 11 s on 4 vCPUs (AMD EPYC).", "Our DFT code, r²SCAN single point with density of states (6 atoms, 144 k-points, 1,152-point k-mesh for the density of states): 11 s on 4 vCPUs (AMD EPYC).", "Our DFT code, r²SCAN+SOC single point with density of states (6 atoms, 144 k-points, 1,152-point k-mesh for the density of states): 13 s on 16 vCPUs (AMD EPYC).", "Together these used 18 vCPU-minutes."]}}